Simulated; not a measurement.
{"formula": "Li3Ca2MoO6", "space_group": "C2/m", "property": "magnetic ground state among collinear orders", "method": {"name": "r²SCAN+U (U = 2.7 eV on Mo)", "program": "dft", "known_error": "On oxides and halides with a U in our tests, it told rightly whether a magnet has a net moment or is an antiferromagnet in 158 of 184, missed measured ordered moments by 0.3 μB on average, and gave an order to 10 of 11 that really have none. Its competing phases and elements may have used any of our builds. Put on one zero, their energies agreed within 0.13 meV per atom in nine of ten, but about one magnetic run in fifty ended in another state."}, "notes": ["The moments are spins alone, and a site's is that within a sphere whose radius is about 0.4 of its atom's shortest bond. That holds only a third to three quarters of a 4d or 5d ion's spin.", "The gap in r²SCAN+U may be too narrow, but a U on Mo or W can also open a gap in a crystal that is really a metal.", "A U can give moments to a compound with one d electron that really has none, as it does the metal SrVO₃, and VO₂, whose ions really pair."], "caution": "Some of these results are doubtful; see the notes after them.", "values": {"magnetic_order": "antiferromagnetic", "kind_of_order_is_decided_in_this_method": true, "net_moment_μB_per_formula_unit": 0.0, "site_moments_μB": {"Mo": [0.55, -0.55]}, "list_of_orders": [{"order": "the ground state's order (spins opposed in all of the Mo–Mo pairs at 5.21 Å, all at 5.53 Å and half at 5.68 Å)", "energy_meV_per_magnetic_atom": -2.8}, {"order": "spins opposed in all of the Mo–Mo pairs at 5.21 Å, none at 5.53 Å and none at 5.68 Å", "energy_meV_per_magnetic_atom": -1.9}, {"order": "spins opposed in all of the Mo–Mo pairs at 5.21 Å, none at 5.53 Å and all at 5.68 Å", "energy_meV_per_magnetic_atom": -1.4}, {"order": "spins opposed in none of the Mo–Mo pairs at 5.21 Å, all at 5.53 Å and half at 5.68 Å", "energy_meV_per_magnetic_atom": -0.9}, {"order": "parallel spins", "energy_meV_per_magnetic_atom": 0}]}, "structure": {"cell": {"a": 5.528, "b": 9.924, "c": 5.211, "beta": 108.72}, "sites": [["Li", "2a", 0, 0, 0], ["Li", "4g", 0, 0.3738, 0], ["Ca", "4h", 0, 0.1692, 0.5], ["Mo", "2d", 0, 0.5, 0.5], ["O", "4i", 0.2689, 0, 0.7342], ["O", "8j", 0.2134, 0.36, 0.7358]], "relaxed_in": "r²SCAN+U (U = 2.7 eV on Mo)", "starting_structure": "a calculated one from the Alexandria database"}, "ground_state": {"method": "r²SCAN+U", "program": "dft", "energy_above_hull_meV_per_atom": 61}, "notes_on_the_results": {"notes": ["By their coarse meshes of k-points, the list's energies can be several meV off.", "Spins are opposed in all of the Mo–Mo pairs at 5.21 Å and in all at 5.53 Å. The spins form alternating (1 1 −1) layers, 4.0 Å apart.", "This is the lowest state found from seven collinear starts. The list's distances and energies, per Mo, are from rougher runs with fewer k-points, on the structure relaxed from parallel spins. With the full k-points, and relaxed only where that promised a gain, this state lies 2.8 meV per Mo below parallel spins. Relaxing this order promised next to no gain, so its structure is the one to which the parallel start relaxed. The list leaves out further states, from +0.6 up.", "The electrons with a U may settle in several states, and this is the lowest that a search found in this cell."]}}